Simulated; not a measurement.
{"formula": "RbTb(SeO4)2", "space_group": "P-3", "property": "orbital make-up of the electronic states", "method": {"name": "r²SCAN, with Löwdin's projections of the states", "program": "our DFT code", "known_error": "In our tests on 61 crystals, our DFT code and VASP agreed within 0.05 eV on a centre and 1 point on a share nine times in ten, but another choice of orbitals often changes a share by 10 to 60% of itself, and typically moves a centre by 0.1 eV, or by 0.3 for an early metal's d and 0.7 for a metal's p."}, "notes": ["Our DFT code projects the states on free atoms' orbitals, made orthogonal by Löwdin's method, and our own script averages over energy, so counts and shares are approximate.", "A shell's centre is the mean energy of the middle 80% of its filled states, over all its element's atoms, and its marks are the means around their 10% and 90% points. Its count includes its share of the bonds, so a formally empty shell has one too.", "What a shell has below the lowest energy that is counted, as in the 2s bands of N, O and F, is left out, so its count can be short.", "Energies are from the valence-band top, and states are counted down to −12 eV, or −17 for Rb 4p. A shell may have gaps between its marks, so its centre is a mean and needn't be a level. Weight in a distant band can pull a mark far out, and the centre too.", "The shares of the highest filled and the lowest empty state are means over any states that are degenerate with them. Those within 0.3 eV can differ, since a flatter band nearby can outweigh that state.", "The d shell of Tb is wide enough to take in part of the neighbours' states, so its weight in the filled states can be too high.", "These states are calculated without spin–orbit coupling, which would split Rb 4p and Se 4p.", "The remaining notes are on the crystal's structure and ground state.", "Tb is calculated as trivalent, with its 4f electrons held in the core, so their moment and levels are left out. Its PAW file is pslibrary's, regenerated with an added f projector that was set by agreement with VASP.", "Tb's filled 4f level can really lie above the anions' bands, and narrow the gap greatly.", "The gap in r²SCAN is usually too narrow, unless a real 4f level lies inside it."], "caution": "Some of these results are doubtful; see the notes after them.", "values": {"filled_shells": {"Rb 4p": {"electrons_per_atom": 6.0, "centre_eV": -7.78, "lower_mark_eV": -7.9, "upper_mark_eV": -7.7}, "Tb 5d": {"electrons_per_atom": 1.2, "centre_eV": -3.12, "lower_mark_eV": -7.3, "upper_mark_eV": -0.9}, "Se 4p": {"electrons_per_atom": 1.4, "centre_eV": -5.03, "lower_mark_eV": -5.6, "upper_mark_eV": -3.4}, "O 2p": {"electrons_per_atom": 4.9, "centre_eV": -1.85, "lower_mark_eV": -5.5, "upper_mark_eV": -0.2}}, "shares_within_0.3_eV_of_the_valence_band_top_percent": {"O 2p": 98, "Tb 5d": 1, "the rest": 1}, "shares_within_0.3_eV_of_the_conduction_band_bottom_percent": {"O 2p": 27, "Tb 5d": 1, "Se 4p": 1, "the rest": 71}, "shares_of_the_highest_filled_state_percent": {"O 2p": 98, "the rest": 2}, "shares_of_the_lowest_empty_state_percent": {"O 2p": 24, "the rest": 75}}, "structure": {"cell": {"a": 5.425, "c": 8.448}, "sites": [["Rb", "1a", 0, 0, 0], ["Tb", "1b", 0, 0, 0.5], ["Se", "2d", "1/3", "2/3", 0.265], ["O", "2d", "1/3", "2/3", 0.0741], ["O", "6g", 0.0803, 0.3583, 0.3342]], "relaxed_in": "r²SCAN", "starting_structure": "a calculated one from the Alexandria database"}, "ground_state": {"method": "r²SCAN", "program": "our DFT code", "energy_above_hull_meV_per_atom": 0, "magnetic_order_without_4f_moments": "none"}, "notes_on_the_results": {"notes": ["The highest energy at which Rb 4p holds most of the states is −7.69 eV, and the next band begins 1.90 eV above that.", "The rest of the states lies in shells that aren't named, such as most elements' outer s, or in no orbital, as between the atoms. At the conduction-band bottom it is so large that the named shells are a poor description. Most metals' empty p shells aren't projected on, so their neighbours' counts and shares take in part of that weight."]}, "run_times": {"this_property": ["Our DFT code, r²SCAN single point with density of states (12 atoms, 108 k-points, 1,008-point k-mesh for the density of states): 21 s on 16 vCPUs (Intel Xeon)."]}}